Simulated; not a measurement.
{"formula": "CaMg9Pd3", "space_group": "C2/m", "property": "orbital make-up of the electronic states", "method": {"name": "r²SCAN, with Löwdin's projections of the states", "program": "our DFT code", "known_error": "In our tests on 61 crystals, our DFT code and VASP agreed within 0.05 eV on a centre and 1 point on a share nine times in ten, but another choice of orbitals often changes a share by 10 to 60% of itself, and typically moves a centre by 0.1 eV, or by 0.3 for an early metal's d and 0.7 for a metal's p."}, "notes": ["Our DFT code projects the states on free atoms' orbitals, made orthogonal by Löwdin's method, and our own script averages over energy, so counts and shares are approximate.", "A shell's centre is the mean energy of the middle 80% of its filled states, over all its element's atoms, and its marks are the means around their 10% and 90% points. Its count includes its share of the bonds, so a formally empty shell has one too.", "Energies are from the Fermi level, and states are counted down to −12 eV. A shell may have gaps between its marks, so its centre is a mean and needn't be a level. Weight in a distant band can pull a mark far out, and the centre too.", "Densities of states are of both spins, and are converged to about 5%, except beside narrow peaks and in dips. Those at the Fermi level are averaged over about 0.1 eV, so beside a steep edge they take in its tail.", "The empty d shell of Ca is projected on for the shares, and not for the counts.", "The d shell of Ca is wide enough to take in part of the neighbours' states, so its weight at the Fermi level can be too high."], "caution": "Some of these results are doubtful; see the notes after them.", "values": {"filled_shells": {"Pd 4d": {"electrons_per_atom": 9.7, "centre_eV": -3.13, "lower_mark_eV": -4.1, "upper_mark_eV": -2.0}}, "states_at_the_fermi_level_per_eV_per_atom": 0.4, "mean_states_per_eV_per_atom_in_ranges_from_the_fermi_level": {"−1.5 to 0 eV": 0.39, "−0.3 to 0 eV": 0.42, "0 to 0.3 eV": 0.41, "0 to 1.5 eV": 0.39}, "shares_at_the_fermi_level_percent": {"Ca 3d": 14, "Pd 4d": 7, "the rest": 79}, "states_at_the_fermi_level_per_eV_per_atom_of_its_element": {"Ca 3d": 0.7, "Pd 4d": 0.12}}, "structure": {"cell": {"a": 5.642, "b": 13.855, "c": 7.3, "beta": 112.48}, "sites": [["Ca", "2a", 0, 0, 0], ["Mg", "2c", 0, 0, 0.5], ["Mg", "8j", 0.0939, 0.3866, 0.2143], ["Mg", "8j", 0.1688, 0.1765, 0.327], ["Pd", "2d", 0, 0.5, 0.5], ["Pd", "4e", 0.25, 0.25, 0]], "relaxed_in": "r²SCAN", "starting_structure": "a calculated one from the Alexandria database"}, "ground_state": {"method": "r²SCAN", "program": "our DFT code", "energy_above_hull_meV_per_atom": 38, "magnetic_order": "none"}, "notes_on_the_results": {"notes": ["Within 1.5 eV of the Fermi level the density of states, per eV and atom and averaged over about 0.1 eV, is highest (0.45) at +0.65 eV. Within 1.5 eV of the Fermi level it is lowest (0.29) at +1.25 eV.", "The rest of the states lies in shells that aren't named, such as most elements' outer s, or in no orbital, as between the atoms. At the Fermi level it is so large that the named shells are a poor description. Most metals' empty p shells aren't projected on, so their neighbours' counts and shares take in part of that weight."]}, "run_times": {"this_property": ["Our DFT code, r²SCAN single point with density of states, 2 runs (13 atoms, 294 k-points, 1,960-point k-mesh for the density of states): 60 to 63 s each on 16 vCPUs (AMD EPYC).", "Of these, the runs added for the analysis of the shells (methods run: r²SCAN) used 17 vCPU-minutes.", "Of these, the runs added for the analysis of the Fermi level (methods run: r²SCAN) used 16 vCPU-minutes.", "A calculation may also rest on runs that weren't added for it."]}}